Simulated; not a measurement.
{"formula": "Rb2KYF6", "space_group": "Fm-3m", "property": "refractive index and optical absorption", "method": {"name": "r²SCAN by independent particles, moved to HSE06's gap, without excitons, local fields, phonons or spin–orbit coupling", "program": "dft", "known_error": "In our tests on 54 crystals with direct gaps over 1.2 eV, it missed the refractive index measured below the gap by 3% on average, while Abbe numbers were about a quarter too high, and absorption near the edge was often only half the measured."}, "notes": ["The onsets rest on HSE06's gap, which is too narrow in such halides, and leave out excitons, which lower a real edge and so take back part of that error. In our tests on five, that gap lay from 1.5 eV under the measured edge of absorption to 0.3 above it.", "The remaining notes are on the crystal's structure and ground state.", "The gap of a halide in r²SCAN is typically 25 to 35% too narrow, by our tests."], "caution": "The crystal's structure or ground state is in some doubt; see the notes after the results.", "values": {"refractive_index_at_long_wavelengths": 1.41, "electronic_permittivity": 1.99, "refractive_index_at_589_nm": 1.42, "abbe_number": 95, "onset_of_direct_absorption_at_1_per_μm_eV": 8.32, "onset_above_band_gap_eV": 0.08, "onset_of_direct_absorption_at_10_per_μm_eV": 9.34, "direct_absorption_at_589_nm_per_μm": 0, "efficiency_of_an_ideal_solar_cell_0.5_μm_thick_by_direct_absorption_percent": 0.0}, "structure": {"cell": {"a": 9.317}, "sites": [["Rb", "8c", 0.25, 0.25, 0.25], ["K", "4a", 0, 0, 0], ["Y", "4b", 0.5, 0.5, 0.5], ["F", "24e", 0.2685, 0, 0]], "relaxed_in": "r²SCAN", "starting_structure": "a calculated one from the Materials Cloud three-dimensional crystals database, as copied in the data set Massive Atomic Diversity"}, "ground_state": {"method": "r²SCAN", "program": "dft", "energy_above_hull_meV_per_atom": 37, "magnetic_order": "none"}, "notes_on_the_results": {"notes": ["Every transition is moved up by 1.23 eV, which makes the least direct gap 8.24 eV, as in HSE06. That is also its band gap.", "The transition across r²SCAN's least direct gap, at Γ, is forbidden or nearly so: its Kane energy 2|p|²/m is under 0.01 eV. The first transition at that point whose mean Kane energy is 1 eV or more lies 0.05 eV higher.", "Up to 15 eV, the mean ε₂, smoothed by 0.1 eV, has peaks of 3.8 at 11.2 eV and 2.8 at 14.8 eV.", "The remaining notes are on the crystal's structure and ground state.", "Another structure of this formula, one from the Materials Project in space group P2_1/c, lies 31 meV per atom below the crystal."]}, "run_times": {"this_property": ["HSE06 single point with band energies (10 atoms, 3×3×3 k-mesh, bands at 3 k-points): 9 s on 16 vCPUs (AMD EPYC).", "r²SCAN single point with independent-particle optics (10 atoms, 5×5×5 k-mesh, 91 bands, k·p interpolation between the k-points): 22 s on 4 vCPUs (AMD EPYC).", "r²SCAN single point with independent-particle optics (10 atoms, 5×5×5 k-mesh, 1 k-point for the optics, 34 empty bands): 7 s on 4 vCPUs (AMD EPYC).", "Together these used 4.3 vCPU-minutes."]}}